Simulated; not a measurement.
{"formula": "La3TiIn12", "space_group": "P4/mmm", "property": "relaxed structure and formation energy", "method": {"name": "r²SCAN", "program": "dft", "known_error": "On alloys and other crystals with few anions or none in our tests, it missed measured formation enthalpies by 0.05 eV per atom and volumes by 1.5% on average. Its competing phases and elements may have used any of our builds. Put on one zero, their energies agreed within 0.13 meV per atom in nine of ten, but about one magnetic run in fifty ended in another state."}, "notes": ["A learned potential took the relaxation's first steps, and DFT finished it. No distortion of lower symmetry was looked for, except any that an order of spins or orbitals brings, so the crystal may be unstable against one.", "The hull is built from a list of measured and predicted phases of these elements, in the same method. Most of those were relaxed by a learned potential and then loosely by DFT, which in a few left the potential's cell as it was.", "In our tests the cohesive energies of 22 transition metals missed by 0.4 eV per atom on average, and a compound carries its elements' errors in proportion.", "The states at the Fermi level are averaged over about 0.1 eV.", "A label such as La1 counts that element's sites, in the structure's order.", "Our list of phases has no other structure of this formula, so none was compared."], "caution": "Some of these results are doubtful; see the notes after them.", "values": {"formation_energy_eV_per_atom": -0.46, "energy_above_hull_meV_per_atom": 45, "cohesive_energy_eV_per_atom": 3.29, "band_gap_eV": 0.0, "states_at_fermi_level_per_eV_per_atom": 0.51, "unenhanced_sommerfeld_coefficient_mJ_per_K2_per_mol_of_atoms": 1.19, "density_g_per_cm3": 7.45, "volume_Å3_per_atom": 25.67, "magnetic_order": "antiferromagnetic", "kind_of_order_is_decided_in_this_method": true, "net_moment_μB_per_formula_unit": 0.0, "dimensions_of_bonding": 3, "is_polar": false, "nearest_neighbours_Å": {"In–In": 3.1, "Ti–In": 3.1, "La–In": 3.32}, "neighbours": {"La1 and La2": "12 In at 3.32 to 3.40 Å [cuboctahedron]", "Ti": "12 In (8 at 3.10 and 4 at 3.32 Å) [cuboctahedron]", "In1 and In3": "4 La at 3.32 to 3.33 Å and 8 In at 3.30 to 3.46 Å [cuboctahedron]", "In2": "8 In at 3.10 Å and 4 Ti at 3.32 Å [cuboctahedron]", "In4": "8 In (2 at 3.30, 4 at 3.32 and 2 at 3.37 Å) and 4 La (2 at 3.37 and 2 at 3.40 Å) [cuboctahedron]", "In5": "2 Ti at 3.10 Å, 8 In (2 at 3.10, 4 at 3.32 and 2 at 3.46 Å) and 2 La at 3.35 Å [cuboctahedron]"}, "lowest_mixture_of_other_formulas": [{"formula": "LaIn3", "space_group": "P6_3/mmc", "share_of_atoms": 0.708, "formation_energy_eV_per_atom": -0.598, "structure_is_by_analogy": true}, {"formula": "Ti2In5", "space_group": "P4/mbm", "share_of_atoms": 0.219, "formation_energy_eV_per_atom": -0.251, "structure_is_from": "the Materials Project"}, {"formula": "LaIn6", "space_group": "P4/nbm", "share_of_atoms": 0.073, "formation_energy_eV_per_atom": -0.353, "structure_is_by_analogy": true}], "energy_above_that_mixture_meV_per_atom": 45}, "structure": {"cell": {"a": 4.699, "c": 18.597}, "sites": [["La", "1a", 0, 0, 0], ["La", "2g", 0, 0, 0.2623], ["Ti", "1b", 0, 0, 0.5], ["In", "1c", 0.5, 0.5, 0], ["In", "1d", 0.5, 0.5, 0.5], ["In", "2h", 0.5, 0.5, 0.2543], ["In", "4i", 0, 0.5, 0.1301], ["In", "4i", 0, 0.5, 0.391]], "relaxed_in": "r²SCAN", "before_relaxation": {"source": "a calculated one from the Alexandria database", "space_group": "P4/mmm", "cell": {"a": 4.71, "c": 18.704}, "sites": [["La", "1a", 0, 0, 0], ["La", "2g", 0, 0, 0.2619], ["Ti", "1b", 0, 0, 0.5], ["In", "1c", 0.5, 0.5, 0], ["In", "1d", 0.5, 0.5, 0.5], ["In", "2h", 0.5, 0.5, 0.2553], ["In", "4i", 0, 0.5, 0.1299], ["In", "4i", 0, 0.5, 0.3892]]}}, "notes_on_the_results": {"notes": ["The formation energy is relative to double hcp La, ω-Ti (lower in r²SCAN than its usual form) and tetragonal In.", "Only some starts reach its moments, and DFT often gives such a metal moments that the real one lacks, so this one's may not be real."]}, "run_times": {"relaxation_and_ground_state": ["The learned potential PET-MAD, first guess at the structure, which DFT may not use (16 atoms): 13 s on 4 vCPUs (AMD EPYC).", "r²SCAN single point, 7 runs (16 atoms): from 13 s (98 k-points, light settings) to 43 s (98 k-points, spin-polarised, light settings) on 4 vCPUs (Intel Xeon), summing to 2.6 min.", "r²SCAN single point, 7 runs: from 12 s (32 atoms, 64 k-points, spin-polarised, light settings) to 80 s (32 atoms, 128 k-points, spin-polarised) on 16 vCPUs, summing to 3.4 min.", "r²SCAN relaxation, 5 runs (spin-polarised, 5 steps): from 26 s to 88 s (both of those: 16 atoms, 98 k-points) on 16 vCPUs, summing to 4.3 min.", "r²SCAN single point with band energies (32 atoms, 128 k-points, bands at 40 k-points, spin-polarised): 48 s on 16 vCPUs (AMD EPYC).", "Together these used 2.5 vCPU-hours."]}}